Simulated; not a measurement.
{"formula": "Zr8Pd3Cu", "space_group": "P4/mmm", "property": "optical response and colour of a metal", "method": {"name": "r²SCAN", "program": "dft", "known_error": "In our tests on 21 metals, its reflectance near 633 nm missed the measured one by 4 percentage points in the median, but by 19 to 28 in copper, TiN and AuAl₂, and in an earlier test by 38 in VN."}, "notes": ["The spectrum is that of independent particles, without local fields or spin–orbit coupling. The free electrons' damping isn't calculated, but taken as 0.1 eV. The transitions between bands are smeared by 0.1 eV, and their lifetimes, which would smooth peaks and dips, are left out.", "A reflectance is a flat surface's at normal incidence, and the colour is that of its mirror reflection in daylight. They and ε are means over polarisations. The film is free-standing and has that mean ε, and the sunlight is AM1.5G. The sphere is far smaller than the wavelength, and a value for a range is a mean over photon energy.", "The lowest plasmon is taken as the first energy at which ε₁ rises through zero with an ε₂ under 2, or under 5 if that zero is sharp. The strongest peak of energy loss can lie far higher. Over 8 eV ε₁ often grazes zero, so the plasmon can be many eV wide, and another zero could have counted. Its energy hasn't been tested against measurement."], "structure": {"cell": {"a": 3.303, "c": 21.845}, "sites": [["Zr", "2g", 0, 0, 0.1721], ["Zr", "2g", 0, 0, 0.3291], ["Zr", "2h", 0.5, 0.5, 0.0784], ["Zr", "2h", 0.5, 0.5, 0.4236], ["Pd", "1a", 0, 0, 0], ["Pd", "2h", 0.5, 0.5, 0.2505], ["Cu", "1b", 0, 0, 0.5]], "relaxed_in": "r²SCAN", "starting_structure": "a guess, made by putting other elements into another crystal's structure, and relaxing or resizing it with learned potentials"}, "values": {"unscreened_plasma_energy_of_free_electrons_eV": 3.8, "least_unscreened_plasma_energy_over_polarisations_eV": 2.96, "polarisation_of_plasmon_and_onset": "across c", "lowest_plasmon_eV": 12.86, "interband_onset_eV": null, "reflectance_percent": {"450 nm": 60, "550 nm": 62, "633 nm": 63, "650 nm": 63}, "permittivity_at_633_nm": {"ε1": -5.2, "ε2": 29}, "interband_ε2": {"0.5 eV": 47, "0.75 eV": 46, "1 eV": 46, "1.25 eV": 32, "1.5 eV": 29, "2 eV": 28, "3 eV": 13, "5 eV": 11}, "plasmonic_quality_−ε1/ε2_at_633_nm": 0.18, "colour_CIELAB": {"L*": 83, "a*": 1, "b*": 2, "C*": 2}, "sunlight_absorbed_by_an_opaque_piece_percent": 38, "daylight_through_a_10_nm_film_percent": 18, "width_of_hyperbolic_range_eV": 0.0, "absorption_of_a_small_sphere_in_water_um2_per_um3": {"400 to 700 nm": 14, "700 to 1350 nm": 4.0}, "mean_interband_ε2_from_800_to_2500_nm": 40}, "ground_state": {"method": "r²SCAN", "program": "dft", "energy_above_hull_meV_per_atom": 3, "magnetic_order": "none"}, "notes_on_the_results": {"notes": ["The free electrons' plasma energy is 3.80 eV (4.2 across c and 3.0 along c). The plasmon is given for light polarised across c, where the crystal conducts best. That polarisation's ε₁ first rises through zero at 0.67 eV, but with an ε₂ of 38 that is too damped to count as a plasmon. The lowest zero that is sharp, or has little loss, is the plasmon at 12.86 eV.", "Up to 8 eV, the mean ε₂ of the transitions between bands has a local peak of 14 at 4.7 eV. For light polarised across c, the ε₂ of the transitions between bands is already over 1 at 0.3 eV, the lowest energy that is looked at, so no onset is given. A clear window, in which it stays under 1 just above the plasmon, is looked for only where the plasmon lies under 5 eV.", "Between 0.5 and 5 eV, a small sphere of it in water absorbs with its most prominent peak at 3.57 eV, where its cross-section for each volume is 45 μm² per μm³ and ε is −2.6 + 8.3i for the polarisation that absorbs most. The sphere's plasmon needs ε₁ near −3.5 and a small ε₂.", "From 0.68 eV to 1.57 eV, ε₁ is negative for one polarisation and positive for another, and that is the widest of several such stretches. But to count as hyperbolic it has to be larger in size than ε₂ in both, and no such range is 0.05 eV wide. Within that stretch it comes nearest at 1.39 eV, where ε is 7.6 + 29i across c and −6.9 + 28i along c."]}, "run_times": {"this_property": ["r²SCAN single point with independent-particle optics (12 atoms, 242 k-points, 212 bands, k·p interpolation between the k-points): 2.6 min on 4 vCPUs (AMD EPYC)."]}}